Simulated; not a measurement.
{"formula": "OsPS", "space_group": "P2_1/c", "property": "band gap", "method": {"name": "HSE06, without phonons or spin–orbit coupling, but for the values that name the coupling", "program": "dft"}, "notes": ["HSE06's band edges were sought on its k-mesh, at points where the ground state's bands lie at or near their edges, and where its own levels pointed to a narrower gap. So a place that symmetry doesn't fix is usually taken from those bands, and is only rough.", "The change that spin–orbit coupling makes to the gap is from HSE06 made self-consistent with it.", "Coordinates of k are in the reciprocal axes of the conventional cell."], "caution": "The crystal's structure or ground state is in some doubt; see the notes after the results.", "values": {"band_gap_eV": 1.67, "gap_type": "indirect", "valence_top_at": "zone-boundary point k = (0.5, 0, 0)", "conduction_bottom_at": "Γ", "least_direct_gap_eV": 2.05, "least_direct_gap_at": "near k = (0.05, 0.35, 0.12)", "band_gap_with_spin_orbit_eV": 1.56, "least_direct_gap_with_spin_orbit_eV": 1.97}, "structure": {"cell": {"a": 5.775, "b": 5.779, "c": 5.84, "beta": 110.77}, "sites": [["Os", "4e", 0.2267, 0.0027, 0.2078], ["P", "4e", 0.3496, 0.1229, 0.626], ["S", "4e", 0.1632, 0.6225, 0.309]], "relaxed_in": "r²SCAN", "starting_structure": "a calculated one from the Materials Project"}, "ground_state": {"method": "r²SCAN", "program": "dft", "energy_above_hull_meV_per_atom": 74, "band_gap_eV": 1.07, "band_gap_with_spin_orbit_eV": 0.97, "magnetic_order": "none"}, "notes_on_the_results": {"notes": ["The remaining notes are on the crystal's structure and ground state.", "The crystal lies 74 meV per atom above another structure of this formula, one from our own calculations in space group P2_1/c too but with its atoms arranged differently."], "on_the_method": {"known_error": "In our tests on 13 compounds of Ru, Rh or Os without moments, to which it gave under 2.3 eV, HSE06's gap was always wider than the measured one, by 0.35 eV on average."}}, "run_times": {"this_property": ["HSE06 single point with band energies, 2 runs (12 atoms): 15 s (3×3×3 k-mesh, bands at 3 k-points) and 28 s (90 k-points, bands at 8 k-points) on 16 vCPUs (AMD EPYC).", "HSE06+SOC single point with band energies (12 atoms, 3×3×3 k-mesh, bands at 3 k-points): 1.8 min on 16 vCPUs (AMD EPYC).", "Together these used 40 vCPU-minutes."]}}